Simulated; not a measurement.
{"series": "added H (2 for each (1×1) cell), on bare (100) faces of the class: group IV", "what_changes": "the material, and with it the slab's cell and thickness", "about": "These values are gathered from the members' own records, and the series may have further members that aren't given here. A pair of members is compared in the methods that have both. The methods disagree on it if two put it in opposite orders, each by more than any stated margin, and it's otherwise too close to tell if one is within that margin. Signs are counted likewise. A percentage is null where the mean size is within the margin. Agreement between methods doesn't show that they're right.", "quantities": [{"quantity": "the mean energy of 1/2 H₂(g) → H(surface), in eV", "methods_and_checks": ["r²SCAN+rVV10, on the lowest structures that a search on learned potentials and DFT's relaxations found. A mean or a change counts from the starting surface. RPBE, rev-vdW-DF2 and HSE06 are single points on the r²SCAN+rVV10 structures and lattice, and of those only rev-vdW-DF2 has dispersion. The cell keeps the untreated lattice, so a modified layer can be strained. Energies have no zero-point, thermal or spin–orbit terms, and none is a barrier. Against measurements, r²SCAN+rVV10 overbound atoms on metals by a mean 12% of their bonds (28% for halogens), where RPBE erred by 5%, and its shifts of levels were off by 38%. Both missed our marks. No binding energy was checked on a semiconductor."], "members": [{"member": "bare Ge(100), with buckled dimers (p(2×2)), at 12.5 per nm²", "note": "Back bonds broken in the cell: 4. Added atoms that lie beneath a neighbour: 0. Atoms other than H, N, O, S and halogens that lie over 1.2 Å from the starting places that they best match: 3 Ge (up to 2.2 Å).", "r²SCAN+rVV10": -0.29, "RPBE": -0.09, "rev-vdW-DF2": -0.16, "HSE06": -0.28}, {"member": "bare Si(100), with buckled dimers (p(2×2)), at 13.5 per nm²", "note": "Back bonds broken in the cell: 5. Added atoms that lie beneath a neighbour: 0. Atoms other than H, N, O, S and halogens that lie over 1.2 Å from the starting places that they best match: 4 Si (up to 4.3 Å; 1 lifted by over 1.5 Å, and at most 2.8). New bonds among the surface's own atoms: 1 Si–Si.", "r²SCAN+rVV10": -0.56, "RPBE": -0.4, "rev-vdW-DF2": -0.48, "HSE06": -0.55}, {"member": "bare Si₀.₅Ge₀.₅(100), with buckled dimers (p(2×2)), at 13.1 per nm²", "note": "Back bonds broken in the cell: 4. Added atoms that lie beneath a neighbour: 0. Atoms other than H, N, O, S and halogens that lie over 1.2 Å from the starting places that they best match: 2 Si (up to 4.5 Å; 1 lifted by over 1.5 Å, and at most 2.9).", "r²SCAN+rVV10": -0.44, "RPBE": -0.25, "rev-vdW-DF2": -0.33, "HSE06": -0.43}], "agreement": {"margin": 0.03, "all methods": {"on_each_member's_sign": {"agree": 3, "disagree": 0}, "on_each_pair's_order": {"agree": 3, "disagree": 0}}, "RPBE against r²SCAN+rVV10": {"on_each_member's_sign": {"agree": 3, "disagree": 0}, "on_each_pair's_order": {"agree": 3, "disagree": 0}, "mean_difference": 0.183, "mean_absolute_difference_as_percent_of_the_mean_size": 42.6, "mean_absolute_difference_in_changes_between_members_as_percent_of_their_mean_size": 14.8}, "rev-vdW-DF2 against r²SCAN+rVV10": {"on_each_member's_sign": {"agree": 3, "disagree": 0}, "on_each_pair's_order": {"agree": 3, "disagree": 0}, "mean_difference": 0.107, "mean_absolute_difference_as_percent_of_the_mean_size": 24.8, "mean_absolute_difference_in_changes_between_members_as_percent_of_their_mean_size": 18.5}, "HSE06 against r²SCAN+rVV10": {"on_each_member's_sign": {"agree": 3, "disagree": 0}, "on_each_pair's_order": {"agree": 3, "disagree": 0}, "mean_difference": 0.01, "mean_absolute_difference_as_percent_of_the_mean_size": 2.3, "mean_absolute_difference_in_changes_between_members_as_percent_of_their_mean_size": 0.0}}}, {"quantity": "the rise of the vacuum level over the slab's inside, in eV", "methods_and_checks": ["r²SCAN+rVV10, on the lowest structures that a search on learned potentials and DFT's relaxations found. A mean or a change counts from the starting surface. RPBE, rev-vdW-DF2 and HSE06 are single points on the r²SCAN+rVV10 structures and lattice, and of those only rev-vdW-DF2 has dispersion. The cell keeps the untreated lattice, so a modified layer can be strained. Energies have no zero-point, thermal or spin–orbit terms, and none is a barrier. Against measurements, r²SCAN+rVV10 overbound atoms on metals by a mean 12% of their bonds (28% for halogens), where RPBE erred by 5%, and its shifts of levels were off by 38%. Both missed our marks. No binding energy was checked on a semiconductor. A rebuilt layer's shift of levels depends on the structure that its search ended in, which all the methods share. In 76 such layers a second search moved it by a mean 22% (0.24 eV) in r²SCAN+rVV10, and by up to 2 eV, with a change of sign. It moved 78 plain overlayers' shifts by a mean 4%, and seven of those by 0.05 to 0.5 eV."], "members": [{"member": "bare Ge(100), with buckled dimers (p(2×2)), at 12.5 per nm²", "r²SCAN+rVV10": -0.22, "RPBE": -0.09, "rev-vdW-DF2": -0.08, "HSE06": -0.14}, {"member": "bare Si(100), with buckled dimers (p(2×2)), at 13.5 per nm²", "r²SCAN+rVV10": -0.36, "RPBE": -0.28, "rev-vdW-DF2": -0.28, "HSE06": -0.33}, {"member": "bare Si₀.₅Ge₀.₅(100), with buckled dimers (p(2×2)), at 13.1 per nm²", "r²SCAN+rVV10": -0.31, "RPBE": -0.18, "rev-vdW-DF2": -0.19, "HSE06": -0.24}], "agreement": {"margin": 0.03, "all methods": {"on_each_member's_sign": {"agree": 3, "disagree": 0}, "on_each_pair's_order": {"agree": 3, "disagree": 0}}, "RPBE against r²SCAN+rVV10": {"on_each_member's_sign": {"agree": 3, "disagree": 0}, "on_each_pair's_order": {"agree": 3, "disagree": 0}, "mean_difference": 0.113, "mean_absolute_difference_as_percent_of_the_mean_size": 38.2, "mean_absolute_difference_in_changes_between_members_as_percent_of_their_mean_size": 35.7}, "rev-vdW-DF2 against r²SCAN+rVV10": {"on_each_member's_sign": {"agree": 3, "disagree": 0}, "on_each_pair's_order": {"agree": 3, "disagree": 0}, "mean_difference": 0.113, "mean_absolute_difference_as_percent_of_the_mean_size": 38.2, "mean_absolute_difference_in_changes_between_members_as_percent_of_their_mean_size": 42.9}, "HSE06 against r²SCAN+rVV10": {"on_each_member's_sign": {"agree": 3, "disagree": 0}, "on_each_pair's_order": {"agree": 3, "disagree": 0}, "mean_difference": 0.06, "mean_absolute_difference_as_percent_of_the_mean_size": 20.2, "mean_absolute_difference_in_changes_between_members_as_percent_of_their_mean_size": 35.7}}}]}